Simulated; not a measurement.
{"formula": "Cu3Bi", "space_group": "Pm-3m", "property": "relaxed structure and formation energy", "method": {"name": "r²SCAN", "program": "dft", "known_error": "On compounds other than oxides and halides in our tests, it missed measured formation enthalpies by 0.06 eV per atom and volumes by 1.6% on average. Its competing phases and elements may have used any of our builds. Put on one zero, their energies agreed within 0.13 meV per atom in nine of ten, but about one magnetic run in fifty ended in another state."}, "notes": ["A learned potential took the relaxation's first steps, and DFT finished it. No distortion of lower symmetry was looked for, except any that an order of spins or orbitals brings, so the crystal may be unstable against one.", "The values with spin–orbit coupling rest on a further run, with no atom moved. All the others leave it out. In our tests on four compounds of Pb, formation energies lay 0.12 eV per atom below measured enthalpies on average without the coupling, and 0.03 below with it.", "The hull is built from a list of measured and predicted phases of these elements, in the same method. Most of those were relaxed by a learned potential and then loosely by DFT, which in a few left the potential's cell as it was.", "In our tests the cohesive energies of 22 transition metals missed by 0.4 eV per atom on average, and a compound carries its elements' errors in proportion.", "Without spin–orbit coupling, which lowers free atoms of Tl, Pb, Bi and Po, the cohesive energy is too high.", "The states at the Fermi level are averaged over about 0.1 eV.", "The formation energy is relative to fcc Cu and rhombohedral Bi."], "values": {"formation_energy_eV_per_atom": 0.296, "energy_above_hull_meV_per_atom": 296, "cohesive_energy_eV_per_atom": 3.2, "band_gap_eV": 0.0, "states_at_fermi_level_per_eV_per_atom": 0.28, "unenhanced_sommerfeld_coefficient_mJ_per_K2_per_mol_of_atoms": 0.67, "density_g_per_cm3": 10.62, "volume_Å3_per_atom": 15.61, "magnetic_order": "none", "formation_energy_with_spin_orbit_eV_per_atom": 0.336, "band_gap_with_spin_orbit_eV": 0.0, "states_at_fermi_level_with_spin_orbit_per_eV_per_atom": 0.29, "dimensions_of_bonding": 3, "is_polar": false, "nearest_neighbours_Å": {"Cu–Bi": 2.81, "Cu–Cu": 2.81}, "neighbours": {"Cu": "8 Cu at 2.81 Å and 4 Bi at 2.81 Å [cuboctahedron]", "Bi": "12 Cu at 2.81 Å [cuboctahedron]"}, "shortest_distances_of_other_pairs_Å": {"Bi–Bi": 3.97}, "lowest_mixture_of_other_formulas": [{"formula": "Cu", "share_of_atoms": 0.75}, {"formula": "Bi", "share_of_atoms": 0.25}], "energy_above_that_mixture_meV_per_atom": 296}, "structure": {"cell": {"a": 3.968}, "sites": [["Cu", "3c", 0, 0.5, 0.5], ["Bi", "1a", 0, 0, 0]], "relaxed_in": "r²SCAN", "before_relaxation": {"source": "a guess, made by putting other elements into a known structure and scaling its cell", "space_group": "Pm-3m", "cell": {"a": 3.92}, "sites": [["Cu", "3c", 0, 0.5, 0.5], ["Bi", "1a", 0, 0, 0]]}}, "notes_on_the_results": {"notes": ["Another structure of this formula, one built by analogy with a form of Cu₃P, in space group P-3m1, lies 182 meV per atom below the crystal. That structure has a formation energy of 0.113 eV per atom and 17.2 Å³ per atom, and is listed with 8 atoms in its primitive cell. On its own mesh of k-points, that structure's gap is zero in r²SCAN.", "No lower state came from starting with parallel spins."]}, "run_times": {"relaxation_and_ground_state": ["The learned potential PET-MAD, first guess at the structure, which DFT may not use (4 atoms): 11 s on 4 vCPUs (AMD EPYC).", "r²SCAN single point, 4 runs (4 atoms): from 4 s (500 k-points, light settings) to 6 s (500 k-points, spin-polarised, light settings) on 4 vCPUs (AMD EPYC), summing to 20 s.", "r²SCAN relaxation, 2 runs (4 atoms): 5 s (686 k-points, 5 steps) and 15 s (3,456 k-points, 4 steps) on 4 vCPUs (AMD EPYC).", "r²SCAN single point with band energies (4 atoms, 686 k-points, bands at 140 k-points): 8 s on 4 vCPUs (AMD EPYC).", "r²SCAN single point with density of states (4 atoms, 2,000 k-points): 9 s on 4 vCPUs (AMD EPYC).", "r²SCAN+SOC single point with density of states (4 atoms, 2,000 k-points): 8 s on 16 vCPUs (AMD EPYC).", "Together these used 6.7 vCPU-minutes."]}}